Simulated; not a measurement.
{"formula": "Pd6InSb2", "space_group": "P-62m", "property": "plasma frequency and Fermi velocity", "method": {"name": "r²SCAN", "program": "The DFT code and BoltzTraP2 26.3.1", "known_error": "In our tests on 28 metals, its plasma frequencies missed the measured ones by 13% in the median and were mostly too high, most of all in the magnets Fe and FeSn, at 1.7 and 2.6 times the measured."}, "notes": ["BoltzTraP2 interpolated the bands from 740 irreducible k-points. The sums over the Fermi surface are at 300 K, without spin–orbit coupling. The plasma frequency is Drude's, unscreened. All electrons are taken to have one mean free path λ, which isn't calculated. Correlations that make electrons heavier are left out."], "values": {"plasma_frequency_eV": 3.57, "rms_fermi_velocity_1e5_m_per_s": 6.79, "resistivity_times_mean_free_path_1e-16_ohm_m2": 26.9, "lowest_plasma_frequency_eV": 3.4, "highest_plasma_frequency_eV": 3.89, "resistivity_times_mean_free_path_along_best_axis_1e-16_ohm_m2": 23.2, "resistivity_times_mean_free_path_along_worst_axis_1e-16_ohm_m2": 29.3}, "structure": {"cell": {"a": 7.371, "c": 3.287}, "sites": [["Pd", "3f", 0.3769, 0, 0], ["Pd", "3g", 0.7076, 0, 0.5], ["In", "1a", 0, 0, 0], ["Sb", "2d", "1/3", "2/3", 0.5]], "relaxed_in": "r²SCAN", "starting_structure": "a calculated one from the Alexandria database"}, "ground_state": {"method": "r²SCAN", "program": "dft", "energy_above_hull_meV_per_atom": 14, "magnetic_order": "none"}, "notes_on_the_results": {"notes": ["The plasma frequency is 3.40 eV in the ab plane and 3.89 along c, with a root mean square of 3.57. On their own k-mesh, these sums have 0.18 states per eV and atom at the Fermi level.", "The resistivity times λ is 29.3 × 10⁻¹⁶ Ω m² in the ab plane and 23.2 along c, with a harmonic mean of 26.9."]}, "run_times": {"this_property": ["r²SCAN single point with band energies, 2 runs (9 atoms, 324 k-points): 27 s (bands at 64 k-points) and 37 s (bands at 132 k-points) on 4 vCPUs (AMD EPYC).", "r²SCAN single point with band energies, 5 runs (9 atoms, 324 k-points): from 20 s to 35 s (both of those: bands at 320 k-points) on 16 vCPUs (AMD EPYC), summing to 2.2 min.", "BoltzTraP2, band interpolation and Boltzmann transport, 4 runs (9 atoms, 5 bands): from 6 s (64 irreducible k-points) to 13 s (740 irreducible k-points) on 4 vCPUs (AMD EPYC), summing to 39 s.", "Together these used 42 vCPU-minutes."]}}